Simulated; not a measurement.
{"title": "Co-reactant's ligand exchange, on α-cristobalite SiO₂(101) with 4.9 single silanols per nm²: first Hf(MeCp)₂Me(OMe) binds at O–H and loses Me as CH₄; and in this step H₂S replaces the grafted group's OMe with SH, releasing MeOH", "sort": "co-reactant's ligand exchange", "process": "Steps of this sort occur in a co-reactant's half-cycle of atomic layer deposition. These molecules and this surface are one of many combinations that were calculated for comparison, and need not be a working process.", "equation": "O–Hf(MeCp)₂(OMe)* + H₂S → O–Hf(MeCp)₂(SH)* + MeOH", "notation": "A star marks what is bound to the surface. The atoms before a grafted atom count the surface's hydrogens that its ligands have taken, and it may be bonded to more. MeCp is methylcyclopentadienyl, Me is methyl and OMe is methoxo.", "surface": "α-cristobalite SiO₂(101) with 4.9 single silanols per nm², carrying the product of O–H* + Hf(MeCp)₂Me(OMe) → O–Hf(MeCp)₂(OMe)* + CH₄. Its Hf atom is bonded to one O of the face's own", "molecules": ["Hf(MeCp)₂Me(OMe), methoxo(methyl)bis(methylcyclopentadienyl)hafnium", "H₂S, hydrogen sulfide", "MeOH, methanol"], "series": [{"series": "on α-cristobalite SiO₂(101) with 4.9 single silanols per nm²: first M(MeCp)₂Me(OMe) binds at O–H and loses Me as CH₄; and in this step H₂S replaces the grafted group's OMe with SH, releasing MeOH", "what_changes": "the central atom M", "here": "Hf"}, {"series": "on α-cristobalite SiO₂(101) with 4.9 single silanols per nm²: first Hf(MeCp)₂Me(OMe) binds at O–H and loses Me as CH₄; and in this step HY replaces the grafted group's OMe with Y, releasing MeOH", "what_changes": "the molecule HY", "here": "H₂S"}], "method": {"slab": "The slab was cut from the bulk crystal, with two sheets of tetrahedra. Its lowest layers are held at the bulk's places, and their cut bonds are capped with H. Its top was annealed with the learned potential PET-MAD-S 1.6, and r²SCAN+rVV10 then chose among several forms. The cell has r²SCAN+rVV10's own lattice constants. For this record DFT relaxed all but the 40 held atoms of the slab's 143 (HfSi₃₂C₁₃H₃₂O₆₅), in a periodic cell of 12.86 by 12.86 Å at 99° (1.63 nm²) that is 27.5 Å high.", "dft": "Plane-wave PAW DFT in our DFT code, with a cutoff of 540 eV (around which the plane waves fade out), the Γ point alone, Gaussian smearing of 0.01 eV and a dipole correction. Each gas is one molecule in a box, at the same cutoff. Structures were converged on r²SCAN+rVV10's own forces, to 0.03 eV/Å unless a doubt says otherwise, by our optimiser, in which a learned potential only chooses the next point. Each energy is then a single point with a search for lower electronic states, magnetic ones included. The values in HSE06-D3(BJ), rev-vdW-DF2, RPBE and ωB97M-V are such single points on r²SCAN+rVV10's structures, and not those methods' own minima or saddles. RPBE has no dispersion term, so can put a state that dispersion binds, as it does a large adsorbed molecule, far too high.", "search": "Paths were searched with the potential PET-MAD (PET-MAD-S 1.6, learned from r²SCAN without spin), with D3(BJ) added. From 3 choices of reacting atoms it relaxed 248 poses with the bonds half made, tried to climb from 40 of them to saddles, and drove the bonds from 20 other starts, and found 54 paths, repeats included. The choices were of these sorts: at the grafted Hf, with the molecule's hydrogen going straight to the OMe; at the grafted Hf, with the molecule's proton passed on by an OH bonded to one Si. A second learned potential made 148 further searches for saddles and relaxed 200 poses of the adsorbed gas. 8 of the lowest paths were then tried in DFT. The record gives one that runs downhill from the gas if there is one, and otherwise the lowest, preferring those without side reactions. Each saddle has a negative curvature in DFT, and was followed down on both sides. A lower path, or another reaction altogether, may exist. Any barrier between the gas and the path's start wasn't searched for in DFT.", "zero_point_terms": "They are harmonic, from the vibrations of 9 atoms at and around the reacting bonds, with all the others held. Each is for r²SCAN+rVV10's own states, and needn't suit a method whose value is between others.", "warnings": "The optimiser's points go through the program's interface for dynamics, which can warn of a trajectory's energy whenever the search jumps to an unrelated structure. A real change of electronic state at a given structure shows against its single point, and is then listed as a doubt."}, "known_errors": ["This sort of step missed our check against measurements. Against 4 measured apparent activation energies, of silanes with silica's OH and of water with Al–CH₃, with zero-point terms added, r²SCAN+rVV10 was off by 0.27 eV on average (31% of their mean size), and too low in 2. On the same structures the error was 0.26 eV (30%) in HSE06-D3(BJ), 0.28 eV (33%) in rev-vdW-DF2, 0.48 eV (56%) in RPBE. Of 5 differences over 0.3 eV between those cases, r²SCAN+rVV10 had the right sign in 3, and was off by 0.45 eV (55%) on average. One reference was measured in supercritical CO₂, and one is our slope through two measured rates. No barrier of a metal precursor, or on a nitride, was checked. As a rough test of energies, one molecule's ligand exchanges in r²SCAN+rVV10 released this share of a whole cycle's measured heat, which includes the film's condensation: 72% for Al₂O₃.", "In 97 random steps of this kind, searched with one potential, a second search with twice the tries found a path more than 0.1 eV lower, or one with no barrier, in 16, where barriers averaged 0.9 eV. Three slower ones hadn't ended, and neither search can find a mechanism that wasn't among its routes.", "On our structures, mostly of non-metals, VASP's single points repeated 133 of r²SCAN+rVV10's barriers to 0.008 eV on average (1% of their mean size), and 159 reaction energies to 0.012 eV (1%). A finer k-mesh moved such values by under 0.01 eV on average (under 1%), and by 0.17 eV at most.", "Energies are electronic ones, extrapolated to no smearing, with no zero-point, thermal or entropy terms and no spin–orbit coupling. They hold for this slab and coverage, and the slab's size wasn't varied for this case."], "doubts": ["Some of these results are doubtful; see the notes after them."], "reacting_bonds": {"site_and_mechanism": "at the grafted Hf, with the molecule's hydrogen going straight to the OMe", "bonds_to_form": ["H145–O140", "Hf112–S144"], "bonds_to_break": ["S144–H145"], "bonds_free_to_break_or_stay": ["Hf112–O140"]}, "outcome": "One saddle was found on the path.", "values": [{"quantity": "barrier", "definition": "The energy of the saddle less that of the adsorbed complex. The path itself starts 0.50 eV above the latter, and no barrier between those two was calculated.", "eV": {"r²SCAN+rVV10": 1.08, "HSE06-D3(BJ)": 1.15, "rev-vdW-DF2": 1.06, "RPBE": 1.14, "ωB97M-V": 1.23}, "agreement": "The slab's 4 methods with dispersion span 0.17 eV, or 16% of r²SCAN+rVV10's value.", "zero_point_term_to_add_eV": {"r²SCAN+rVV10": -0.06}}, {"quantity": "saddle's energy from the gas", "definition": "The energy of the saddle less that of the reactants apart. It's negative where the saddle lies below the gas's level.", "eV": {"r²SCAN+rVV10": 0.62, "HSE06-D3(BJ)": 0.64, "rev-vdW-DF2": 0.64, "RPBE": 1.19, "ωB97M-V": 0.78}, "agreement": "The slab's 4 methods with dispersion agree on the sign, and span 0.16 eV, or 26% of r²SCAN+rVV10's value. RPBE, without dispersion, has the same sign as r²SCAN+rVV10.", "zero_point_term_to_add_eV": {"r²SCAN+rVV10": 0.01}}, {"quantity": "reverse barrier", "definition": "The energy of the saddle less that of the path's end.", "eV": {"r²SCAN+rVV10": 0.99, "HSE06-D3(BJ)": 1.2, "rev-vdW-DF2": 1.01, "RPBE": 1.33, "ωB97M-V": 1.11}, "agreement": "The slab's 4 methods with dispersion span 0.21 eV, or 21% of r²SCAN+rVV10's value.", "zero_point_term_to_add_eV": {"r²SCAN+rVV10": -0.15}}, {"quantity": "largest rise", "definition": "Each method's own largest rise from one state to a later one, between the reactants and the products, among the states that it calculated. In r²SCAN+rVV10 it's from the adsorbed complex to the saddle.", "eV": {"r²SCAN+rVV10": 1.08, "HSE06-D3(BJ)": 1.15, "rev-vdW-DF2": 1.06, "RPBE": 1.19, "ωB97M-V": 1.23}, "agreement": "The slab's 4 methods with dispersion span 0.17 eV, or 16% of r²SCAN+rVV10's value.", "zero_point_term_to_add_eV": {"r²SCAN+rVV10": -0.06}}, {"quantity": "adsorption energy", "definition": "The energy of the adsorbed complex less that of the reactants apart. It's negative where the gas binds, before it reacts. Only places near the reacting sites were searched.", "eV": {"r²SCAN+rVV10": -0.46, "HSE06-D3(BJ)": -0.51, "rev-vdW-DF2": -0.43, "RPBE": 0.04, "ωB97M-V": -0.45}, "agreement": "The slab's 4 methods with dispersion agree on the sign, and span 0.08 eV, or 17% of r²SCAN+rVV10's value. RPBE, without dispersion, has the opposite sign to r²SCAN+rVV10.", "zero_point_term_to_add_eV": {"r²SCAN+rVV10": 0.06}}, {"quantity": "reaction energy", "definition": "The energy of the products apart less that of the reactants apart. It's negative where the step releases energy. The surface after was relaxed from this path's end, and may not be in its lowest form.", "eV": {"r²SCAN+rVV10": 0.21, "HSE06-D3(BJ)": 0.02, "rev-vdW-DF2": 0.2, "RPBE": -0.06, "ωB97M-V": 0.23}, "agreement": "The slab's 4 methods with dispersion agree on the sign, and span 0.21 eV, or 100% of r²SCAN+rVV10's value. RPBE, without dispersion, has the opposite sign to r²SCAN+rVV10.", "zero_point_term_to_add_eV": {"r²SCAN+rVV10": 0.1}}, {"quantity": "reaction energy to the lowest product found", "definition": "The same equation's energy, to the lowest product of a separate search over sites and conformers, which a learned potential proposed and DFT relaxed. No path to that product was calculated. This case's series take this value. Its route or site, before it relaxed: at the grafted Hf, with the molecule's proton passed on by an OH bonded to one Si. In it O98 is bonded to H145 and Si74; S144 is bonded to H146 and Hf112; H145 is bonded to O98.", "eV": {"r²SCAN+rVV10": 0.15, "HSE06-D3(BJ)": -0.03, "rev-vdW-DF2": 0.14, "RPBE": -0.06, "ωB97M-V": 0.15}, "agreement": "The slab's 4 methods with dispersion lie on both sides of zero, and span 0.18 eV, or 120% of r²SCAN+rVV10's value. RPBE, without dispersion, has the opposite sign to r²SCAN+rVV10."}, {"quantity": "reaction energy before anything leaves", "definition": "The energy of the path's end less that of the reactants apart.", "eV": {"r²SCAN+rVV10": -0.38, "HSE06-D3(BJ)": -0.56, "rev-vdW-DF2": -0.37, "RPBE": -0.15, "ωB97M-V": -0.33}, "agreement": "The slab's 4 methods with dispersion agree on the sign, and span 0.23 eV, or 61% of r²SCAN+rVV10's value. RPBE, without dispersion, has the same sign as r²SCAN+rVV10.", "zero_point_term_to_add_eV": {"r²SCAN+rVV10": 0.16}}, {"quantity": "desorption energy of what leaves", "definition": "The energy of the products apart less that of the path's end. It includes the surface's relaxation afterwards, and no barrier to it was searched for.", "eV": {"r²SCAN+rVV10": 0.59, "HSE06-D3(BJ)": 0.58, "rev-vdW-DF2": 0.57, "RPBE": 0.08, "ωB97M-V": 0.56}, "agreement": "The slab's 4 methods with dispersion agree on the sign, and span 0.03 eV, or 5% of r²SCAN+rVV10's value. RPBE, without dispersion, has the same sign as r²SCAN+rVV10.", "zero_point_term_to_add_eV": {"r²SCAN+rVV10": -0.06}}], "rate_constants": {"about": "log₁₀ of rates in s⁻¹ over one saddle at one site, by harmonic transition-state theory. Each takes its method's energies, and r²SCAN+rVV10's quantum vibrations of the atoms that the zero-point terms cover, with those under 50 cm⁻¹ raised to that. The spread is that of the methods with dispersion. It isn't the whole error, since tunnelling, other paths, anharmonic motion and the other atoms' entropy are left out. None is given where a barrier is too low for the theory, or from a molecule that the method binds by under 3kT. They haven't been checked against measurements, and aren't rates of growth or etching.", "tables": [{"of": "From the gas over the saddle. It's for a free site and an ideal gas at 1 Torr, and holds while adsorbed molecules mostly desorb again. None is given where they would mostly fill the site.", "rates": [{"celsius": 100, "log10_per_second": {"r²SCAN+rVV10": -6.3, "HSE06-D3(BJ)": -6.5, "rev-vdW-DF2": -6.6, "RPBE": -14.0, "ωB97M-V": -8.5}, "spread_in_decades": 2.2}, {"celsius": 200, "log10_per_second": {"r²SCAN+rVV10": -4.5, "HSE06-D3(BJ)": -4.7, "rev-vdW-DF2": -4.7, "RPBE": -10.5, "ωB97M-V": -6.2}, "spread_in_decades": 1.7}, {"celsius": 300, "log10_per_second": {"r²SCAN+rVV10": -3.3, "HSE06-D3(BJ)": -3.4, "rev-vdW-DF2": -3.5, "RPBE": -8.3, "ωB97M-V": -4.7}, "spread_in_decades": 1.4}, {"celsius": 400, "log10_per_second": {"r²SCAN+rVV10": -2.4, "HSE06-D3(BJ)": -2.5, "rev-vdW-DF2": -2.6, "RPBE": -6.7, "ωB97M-V": -3.6}, "spread_in_decades": 1.2}]}, {"of": "From the adsorbed complex over the saddle. The molecule can desorb instead, so this doesn't rank gases by how readily they react.", "rates": [{"celsius": 100, "log10_per_second": {"r²SCAN+rVV10": -1.6, "HSE06-D3(BJ)": -2.6, "rev-vdW-DF2": -1.5, "RPBE": null, "ωB97M-V": -3.7}, "spread_in_decades": 2.2}, {"celsius": 200, "log10_per_second": {"r²SCAN+rVV10": 1.3, "HSE06-D3(BJ)": 0.5, "rev-vdW-DF2": 1.4, "RPBE": null, "ωB97M-V": -0.3}, "spread_in_decades": 1.7}, {"celsius": 300, "log10_per_second": {"r²SCAN+rVV10": 3.1, "HSE06-D3(BJ)": 2.5, "rev-vdW-DF2": 3.3, "RPBE": null, "ωB97M-V": 1.8}, "spread_in_decades": 1.5}, {"celsius": 400, "log10_per_second": {"r²SCAN+rVV10": 4.5, "HSE06-D3(BJ)": 3.9, "rev-vdW-DF2": 4.6, "RPBE": null, "ωB97M-V": 3.3}, "spread_in_decades": 1.3}]}, {"of": "Backwards from the path's end over the saddle. The molecule can desorb instead, so this doesn't rank gases by how readily they react.", "rates": [{"celsius": 100, "log10_per_second": {"r²SCAN+rVV10": 1.0, "HSE06-D3(BJ)": -1.7, "rev-vdW-DF2": 0.8, "RPBE": null, "ωB97M-V": -0.6}, "spread_in_decades": 2.7}, {"celsius": 200, "log10_per_second": {"r²SCAN+rVV10": 3.5, "HSE06-D3(BJ)": 1.3, "rev-vdW-DF2": 3.3, "RPBE": null, "ωB97M-V": 2.2}, "spread_in_decades": 2.2}, {"celsius": 300, "log10_per_second": {"r²SCAN+rVV10": 5.0, "HSE06-D3(BJ)": 3.3, "rev-vdW-DF2": 4.9, "RPBE": null, "ωB97M-V": 4.0}, "spread_in_decades": 1.7}, {"celsius": 400, "log10_per_second": {"r²SCAN+rVV10": 6.2, "HSE06-D3(BJ)": 4.7, "rev-vdW-DF2": 6.1, "RPBE": null, "ωB97M-V": 5.3}, "spread_in_decades": 1.5}]}]}, "states": {"about": "All of these are r²SCAN+rVV10's, unless a key names another method. An atom's number is its place in the cell, and a bonded neighbour is any atom within about 1.3 times the sum of the covalent radii, which at a saddle can be a mere contact. Energies count from the surface before the step, with any arriving gas far away. An imaginary wavenumber is from DFT's curvature along a direction that the optimiser's model gave, so its size is a lower limit. Stiff vibrations are the harmonic ones above 1300 cm⁻¹, of the atoms around the reacting bonds alone. A slab's gap and edges are those of the whole thin slab at its k-points, surface states and underside included, so they aren't the material's own. Where a molecule has no bound empty level, its LUMO is a state of its box. The dipole is the whole cell's, and is positive where its positive end is on top.", "in_order": [{"state": "the surface before the step", "is": "a minimum", "lengths_Å": {"Hf112–O140": 2.03}, "stiff_vibrations_per_cm": [1479, 1492, 1498, 2980, 3051, 3069], "bonded_neighbours_Å": {"Hf112": "O105 1.99, O140 2.03, 10 C at 2.49 to 2.60", "O140": "C139 1.42, Hf112 2.03"}, "bader_charges_e": {"Hf112": 2.39, "O140": -1.24}, "gap_eV": {"r²SCAN+rVV10": 4.05, "HSE06-D3(BJ)": 4.87}, "band_edges_from_the_vacuum_eV": {"r²SCAN+rVV10": {"highest_filled": -5.4, "lowest_empty": -1.35}, "HSE06-D3(BJ)": {"highest_filled": -5.83, "lowest_empty": -0.96}}, "dipole_e_Å": 0.65}, {"state": "the arriving gas", "is": "a molecule of H₂S", "lengths_Å": {"S144–H145": 1.34}, "stiff_vibrations_per_cm": [2703, 2716], "bonded_neighbours_Å": {"S144": "H146 1.34, H145 1.34", "H145": "S144 1.34"}, "bader_charges_e": {"S144": 0.05, "H145": -0.03}, "homo_lumo_gap_eV": {"r²SCAN+rVV10": 6.17, "HSE06-D3(BJ)": 6.44}}, {"state": "the adsorbed complex", "is": "a minimum off the path, the lowest that was found with the gas whole, which may lie at another site", "energy_eV": -0.46, "lengths_Å": {"S144–H145": 1.35, "S144–H104": 2.44, "H145–O87": 2.39}, "stiff_vibrations_per_cm": [1478, 1492, 1498, 2659, 2669, 2987, 3059, 3073], "bonded_neighbours_Å": {"O87": "Si83 1.62, Si63 1.63", "H104": "O100 0.97", "S144": "H145 1.35, H146 1.35", "H145": "S144 1.35"}, "bader_charges_e": {"O87": -1.68, "H104": 0.6, "S144": -0.04, "H145": 0.04, "sum over the atoms from the gas": 0.04}, "gap_eV": {"r²SCAN+rVV10": 4.06, "HSE06-D3(BJ)": 4.89}, "dipole_e_Å": 0.63}, {"state": "the path's start", "is": "a minimum", "energy_eV": 0.04, "lengths_Å": {"H145–O140": 2.34, "Hf112–S144": 4.54, "S144–H145": 1.35, "Hf112–O140": 1.98}}, {"state": "the saddle", "is": "a saddle", "energy_eV": 0.62, "lengths_Å": {"H145–O140": 1.27, "Hf112–S144": 3.23, "S144–H145": 1.57, "Hf112–O140": 2.16}, "angles_deg": {"S144–H145–O140": 160, "Hf112–O140–H145": 90, "H145–S144–Hf112": 49, "O140–Hf112–S144": 59}, "imaginary_wavenumber_per_cm": 521, "stiff_vibrations_per_cm": [1391, 1477, 1499, 1502, 2701, 3009, 3073, 3156], "bonded_neighbours_Å": {"Hf112": "O105 2.01, O140 2.16, 10 C at 2.47 to 2.59", "O140": "C139 1.43, Hf112 2.16", "S144": "H146 1.34, H145 1.57", "H145": "S144 1.57"}, "bader_charges_e": {"Hf112": 2.38, "O140": -1.21, "S144": -0.41, "H145": 0.41}, "gap_eV": {"r²SCAN+rVV10": 3.64, "HSE06-D3(BJ)": 4.45}, "dipole_e_Å": 0.23}, {"state": "the path's end", "is": "a minimum", "energy_eV": -0.38, "lengths_Å": {"H145–O140": 0.98, "Hf112–S144": 2.51, "S144–H145": 2.22, "Hf112–O140": 4.44}, "bonded_neighbours_Å": {"Hf112": "O105 1.99, 10 C at 2.46 to 2.59, S144 2.51", "O140": "H145 0.98, C139 1.43", "S144": "H146 1.34, Hf112 2.51", "H145": "O140 0.98"}, "bader_charges_e": {"Hf112": 2.28, "O140": -1.17, "S144": -0.55, "H145": 0.59}, "gap_eV": {"r²SCAN+rVV10": 3.97, "HSE06-D3(BJ)": 4.76}, "dipole_e_Å": 0.46}, {"state": "the surface after the step", "is": "a minimum", "lengths_Å": {"Hf112–S144": 2.51}, "stiff_vibrations_per_cm": [2681], "bonded_neighbours_Å": {"Hf112": "O105 1.99, 10 C at 2.45 to 2.58, S144 2.51", "S144": "H146 1.34, Hf112 2.51"}, "bader_charges_e": {"Hf112": 2.27, "S144": -0.57}, "gap_eV": {"r²SCAN+rVV10": 3.97, "HSE06-D3(BJ)": 4.76}, "band_edges_from_the_vacuum_eV": {"r²SCAN+rVV10": {"highest_filled": -5.76, "lowest_empty": -1.79}, "HSE06-D3(BJ)": {"highest_filled": -6.19, "lowest_empty": -1.43}}, "dipole_e_Å": 0.63}, {"state": "the leaving gas", "is": "a molecule of CH₄O", "lengths_Å": {"H145–O140": 0.96}, "stiff_vibrations_per_cm": [1376, 1474, 1495, 1508, 2990, 3036, 3114, 3831], "bonded_neighbours_Å": {"O140": "H145 0.96, C139 1.42", "H145": "O140 0.96"}, "bader_charges_e": {"O140": -1.11, "H145": 0.56}, "homo_lumo_gap_eV": {"r²SCAN+rVV10": 6.43, "HSE06-D3(BJ)": 7.07}}]}, "structures": {"about": "Positions in Å of the reacting groups and the atoms that hold them, with the vacuum along +z. The slab is periodic in its plane, so two bonded atoms may be printed a cell apart. The minima and saddles are r²SCAN+rVV10's.", "the path's start": "Hf112 4.47 11.58 16.15; C139 2.60 8.90 15.81; O140 3.02 10.24 15.98; H141 1.55 8.88 15.50; H142 2.68 8.34 16.74; H143 3.20 8.41 15.04; S144 1.99 9.75 19.49; H145 2.42 9.98 18.23; H146 2.81 8.70 19.64", "the saddle": "Hf112 4.67 11.92 16.24; C139 3.01 9.14 15.65; O140 3.03 10.53 16.03; H141 2.00 8.87 15.36; H142 3.32 8.52 16.50; H143 3.70 8.98 14.82; S144 3.09 10.77 18.82; H145 2.83 10.56 17.28; H146 3.75 9.62 18.95", "the path's end": "Hf112 5.36 12.47 16.19; C139 1.85 8.27 15.70; O140 1.92 9.69 15.90; H141 0.89 8.06 15.23; H142 1.89 7.75 16.66; H143 2.65 7.92 15.05; S144 4.55 10.49 17.50; H145 2.80 9.89 16.28; H146 5.54 9.64 17.17"}, "notes_on_the_results": {"doubts": ["The path's start lies 0.50 eV above the adsorbed complex. No path up to it was converged, so a higher saddle may lie there. Or a much easier way may start from that complex."]}, "run_times": ["search for the lowest product with the learned potential PET-MAD and D3(BJ), 2 runs (146 to 148 atoms): 964 to 984 s each on 16 vCPUs (AMD EPYC).", "first guesses at the step's saddles with the learned potential PET-MAD and D3(BJ), 2 runs (146 to 148 atoms): 516 to 590 s each on 16 vCPUs (AMD EPYC, Intel Xeon).", "relaxations with a learned potential, and not DFT, 3 runs (140 to 146 atoms): 22 to 44 s each on one shared H100.", "checks of the proposed structures with the learned potential PET-MAD and D3(BJ), 3 runs (146 to 148 atoms): 50 to 392 s each on 8 vCPUs (AMD EPYC, Intel Xeon).", "r²SCAN+rVV10 relaxation in our DFT code, with the learned potential PET-MAD choosing the steps, 16 runs (112 to 146 atoms): 32 to 306 s each on 16 vCPUs (AMD EPYC, AMD EPYC 9755, Intel Xeon).", "r²SCAN+rVV10 single point in our DFT code, with a search for lower electronic states, 19 runs (112 to 146 atoms): 43 to 345 s each on 16 vCPUs (AMD EPYC, AMD EPYC 9755, Intel Xeon, Intel Xeon 6975P-C).", "r²SCAN+rVV10 relaxation of a molecule in our DFT code, with the learned potential PET-MAD choosing the steps (36 atoms): 151 s on 16 vCPUs (AMD EPYC).", "r²SCAN+rVV10 single point of a molecule in our DFT code, with a search for lower electronic states (36 atoms): 60 s on 16 vCPUs (AMD EPYC).", "search for the step's paths with the learned potential PET-MAD and D3(BJ) (146 atoms): 8,548 s on 16 vCPUs (Intel Xeon).", "searches for saddles and their ends with a learned potential, and not DFT, 3 runs (146 atoms): 12 to 260 s each on one shared H100.", "turning groups about their bonds, with no energies: 3 s on 4 vCPUs (AMD EPYC).", "r²SCAN+rVV10 relaxation of a molecule in our DFT code, with the learned potential PET-MAD choosing the steps, 3 runs (3 to 6 atoms): 14 to 21 s each on 8 vCPUs (AMD EPYC, Intel Xeon).", "r²SCAN+rVV10 single point of a molecule in our DFT code, with a search for lower electronic states, 3 runs (3 to 6 atoms): 18 to 21 s each on 8 vCPUs (AMD EPYC, Intel Xeon).", "r²SCAN+rVV10 search for saddles and their ends in our DFT code, with the learned potential PET-MAD choosing the steps (146 atoms): 3,069 s on 16 vCPUs (AMD EPYC 9755).", "rev-vdW-DF2 single point in our DFT code, with a search for lower electronic states, 2 runs (140 to 143 atoms): 47 to 66 s each on 16 vCPUs (AMD EPYC).", "RPBE single point in our DFT code, with a search for lower electronic states, 2 runs (140 to 143 atoms): 51 to 126 s each on 16 vCPUs (AMD EPYC, Intel Xeon).", "HSE06-D3(BJ) single point in our DFT code, with a search for lower electronic states (140 atoms): 238 s on 16 vCPUs (AMD EPYC).", "ωB97M-V single point in our DFT code, with a search for lower electronic states (140 atoms): 574 s on 16 vCPUs (AMD EPYC).", "rev-vdW-DF2 single point of a molecule in our DFT code, with a search for lower electronic states, 2 runs (3 to 6 atoms): 12 to 13 s each on 8 vCPUs (AMD EPYC).", "RPBE single point of a molecule in our DFT code, with a search for lower electronic states, 2 runs (3 to 6 atoms): 6 to 7 s each on 8 vCPUs (AMD EPYC).", "HSE06-D3(BJ) single point of a molecule in our DFT code, with a search for lower electronic states, 2 runs (3 to 6 atoms): 11 to 14 s each on 8 vCPUs (AMD EPYC).", "ωB97M-V single point of a molecule in our DFT code, with a search for lower electronic states, 2 runs (3 to 6 atoms): 30 to 165 s each on 8 vCPUs (AMD EPYC, Intel Xeon).", "HSE06-D3(BJ) single point in our DFT code, with a search for lower electronic states (143 atoms): 16 s on one H200.", "ωB97M-V single point in our DFT code, with a search for lower electronic states (143 atoms): 44 s on one H200.", "rev-vdW-DF2 single points on 4 structures in our DFT code, with a search for lower electronic states (146 atoms): 199 s on 16 vCPUs (AMD EPYC).", "RPBE single points on 4 structures in our DFT code, with a search for lower electronic states (146 atoms): 151 s on 16 vCPUs (AMD EPYC).", "HSE06-D3(BJ) single points on 4 structures in our DFT code, with a search for lower electronic states (146 atoms): 903 s on 16 vCPUs (AMD EPYC).", "ωB97M-V single points on 4 structures in our DFT code, with a search for lower electronic states (146 atoms): 3,053 s on 16 vCPUs (AMD EPYC).", "r²SCAN+rVV10 force constants by finite differences in our DFT code, 5 runs (140 to 146 atoms): 153 to 1,322 s each on 16 vCPUs (AMD EPYC, Intel Xeon, Intel Xeon 6975P-C).", "r²SCAN+rVV10 force constants by finite differences in our DFT code, 2 runs (3 to 6 atoms): 31 to 66 s each on 8 vCPUs (AMD EPYC)."]}